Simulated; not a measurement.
{"formula": "Gd(SH)2Br", "space_group": "P2_1/m", "property": "refractive index and optical absorption", "method": {"name": "r²SCAN+rVV10 by independent particles, moved to HSE06's gap, without excitons, local fields, phonons or spin–orbit coupling", "program": "dft", "known_error": "We have no test on magnets, and in our tests on 54 other crystals with direct gaps over 1.2 eV, it missed the refractive index measured below the gap by 3% on average."}, "notes": ["In a magnet one shift for all transitions is crude, and those within an ion's own shell, which colour many such crystals, are missing. Local fields would lower the index and the absorption most for light polarised perpendicular to its layers. In our tests on four layered semiconductors, that index less the one within the layers was 0.2 to 0.6 too high, so a large birefringence may be half the real one, and a small one many times too small or of the wrong sign. r²SCAN+rVV10 misplaces the f levels of Gd, so the transitions from or to them are unreliable.", "The onsets share the error of HSE06's gap. In our tests on 150 semiconductors to which it gave 1 to 4 eV, HSE06 missed the measured gap by 0.3 eV on average, and was up to about 1 eV too narrow in ionic ones.", "The remaining notes are on the crystal's structure and ground state.", "The gap in r²SCAN+rVV10 is typically 20 to 30% too narrow, by our tests.", "r²SCAN+rVV10 can choose the wrong magnetic order, or give one to a crystal that really has none."], "caution": "The crystal's structure or ground state is in some doubt; see the notes after the results.", "values": {"refractive_index_at_long_wavelengths": 2.11, "electronic_permittivity": 4.46, "refractive_index_at_589_nm": 2.19, "refractive_index_at_589_nm_by_polarisation": {"at 36° from a": 2.14, "at 23° from c": 2.2, "along b": 2.21}, "birefringence_at_long_wavelengths": 0.06, "birefringence_at_589_nm": 0.074, "abbe_number": 20, "onset_of_direct_absorption_at_1_per_μm_eV": 3.54, "onset_above_band_gap_eV": 0.48, "onset_of_direct_absorption_at_10_per_μm_eV": 3.98, "direct_absorption_at_589_nm_per_μm": 0, "efficiency_of_an_ideal_solar_cell_0.5_μm_thick_by_direct_absorption_percent": 1.1}, "structure": {"cell": {"a": 7.895, "b": 3.991, "c": 7.627, "beta": 103.12}, "sites": [["Gd", "2e", 0.2246, 0.25, 0.371], ["H", "2e", 0.131, 0.25, 0.8387], ["H", "2e", 0.6546, 0.25, 0.2377], ["S", "2e", 0.0432, 0.25, 0.6652], ["S", "2e", 0.6002, 0.25, 0.3926], ["Br", "2e", 0.7283, 0.25, 0.8996]], "relaxed_in": "r²SCAN+rVV10", "starting_structure": "a calculated one, made by putting other elements into a structure from the Materials Project or the Crystallography Open Database and relaxing it with the learned potential PET-OMat"}, "ground_state": {"method": "r²SCAN+rVV10", "program": "dft", "energy_above_hull_meV_per_atom": 0, "magnetic_order": "ferromagnetic", "kind_of_order_is_decided_in_this_method": false}, "notes_on_the_results": {"notes": ["Every transition is moved up by 0.66 eV, which makes the least direct gap 3.05 eV, as in HSE06. That is also its band gap.", "The transition across r²SCAN+rVV10's least direct gap, at Γ, is forbidden or nearly so: its Kane energy 2|p|²/m is under 0.01 eV. The first transition at that point whose mean Kane energy is 1 eV or more lies 1.72 eV higher.", "Direct absorption that is under 1 per μm, but can still matter in a thick piece, begins at the least direct gap of 3.05 eV.", "Some polarisation reaches 1 per μm at 3.51 eV, and at 3.61 eV all of them do, a spread of 0.10 eV. The first polarisation lies along b and the last nearly perpendicular to the ab plane, 90° apart.", "Up to 10 eV, the mean ε₂, smoothed by 0.1 eV, has a peak of 7.4 at 6.8 eV.", "Sunlight (AM1.5G) offers 1.6 mA/cm² above the band gap of 3.05 eV, of which a film 500 nm thick on a mirror, with no reflection at its front, absorbs 0.4. With only the radiative loss of a perfect absorber with that gap, a film's efficiency would be 1.1%.", "The remaining notes are on the crystal's structure and ground state.", "The magnetic order is undecided, since the lowest states are too close to rank with confidence.", "The gap depends on the order: in r²SCAN+rVV10 and on the same k-points, another state, with opposed spins and no net moment, has a gap that is 0.11 eV wider."]}, "run_times": {"this_property": ["HSE06 single point with band energies (12 atoms, 48 k-points, bands at 4 k-points, spin-polarised): 28 s on 16 vCPUs (Intel Xeon).", "r²SCAN+rVV10 single point with independent-particle optics (12 atoms, 160 k-points, 80-point k-mesh for the optics, 116 bands, k·p interpolation between the k-points, spin-polarised): 46 s on 16 vCPUs (Intel Xeon).", "r²SCAN+rVV10 single point with independent-particle optics (12 atoms, 160 k-points, 1 k-point for the optics, 44 empty bands, spin-polarised): 57 s on 16 vCPUs (Intel Xeon).", "Together these used 35 vCPU-minutes."]}}